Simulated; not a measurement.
{"material": "amorphous Sb₃₂Se₆₈", "family": "infrared chalcogenide glasses", "design": {"base": "Se", "second": "Sb", "second_percent": 32, "third": null, "third_percent": 0, "fourth": null, "fourth_percent": 0}, "nominal_atomic_percent": {"Sb": 32.0, "Se": 68.0}, "method": "One cell of this glass. A learned potential (a NEP) made a melt of about 100 atoms at 1400 K. The DFT code then cooled it on r²SCAN+rVV10's own forces, from 1200 to 300 K at 14 K/ps under 0.3 GPa, at Γ, with large-core PAW datasets, a cutoff of 300 eV, a smearing of 0.15 eV, steps of 10 fs and a loose convergence of the electrons. It then relaxed the atoms and the volume at 0 K, with its usual datasets. One cell's values scatter about the glass's. The load was chosen to bring six trial glasses near their measured densities when a learned potential cooled them. So fast a quench leaves more disorder than a real glass has, and the composition may really crystallise or unmix. The DFT code calculated the cells in r²SCAN+rVV10 at Γ, without spin. A cell counts as relaxed if no force is over 0.15 eV/Å. A learned potential proposes how the ions follow a strain or a field, and directions in which it slides are pinned. That can leave one cell's modulus a fifth too high. The moduli are Voigt's averages, an upper bound. Neighbours are counted within 0.4 Å of the sum of their covalent radii but not across four-membered rings, and their means are over the atoms. The mean bond length averages each kind of bond's median. The formation energy is from the elements' crystals, in the same build and at the same cutoff but on their own k-meshes, with no correction. The electrons' responses are plain r²SCAN's. ε∞ and the Born charges are by perturbation theory, on a shifted 2×2×2 mesh. The spectrum is the DFT code's, of independent electrons on a 2×2×2 mesh, with the empty bands raised by HSE06's shift. Tauc's line is fitted where α is 100,000 to 400,000 per cm. The index is at 1550 nm, from that spectrum alone. The index leaves out the defects' absorption, below the Tauc gap or under 0.25 eV in r²SCAN. From that cut up to the foot of the range of Tauc's fit, or to 0.2 eV above the cut if that is higher, ε₂ is capped by a curve of Tauc's form, (1 − cut/E)², which is scaled to meet the spectrum there, so that ε₂ falls to zero with no step. That shape is a choice. The cut, and the share of ε₂ that the cap keeps, are the whole glass's. A nearly gapless cell's index can be a fifth from the others'. In plain r²SCAN this cell's gap is 1.23 eV at Γ, but 1.13 eV on the spectrum's mesh, so a gap at Γ overstates its band gap.", "check_against_measurements": "None of these values has been checked against measurements.", "atoms_in_the_cell": {"Sb": 32, "Se": 68}, "density_g_per_cm3": 4.945, "youngs_modulus_gpa": null, "mean_coordination": 2.36, "mean_bond_length_angstrom": 2.583, "formation_energy_ev_per_atom": -0.128, "static_dielectric_constant": 18.812, "refractive_index": 3.04, "tauc_gap_ev": 1.508, "bulk_modulus_gpa": null, "shear_modulus_gpa": null, "electronic_dielectric_constant": 9.327, "hse06_gap_between_levels_at_gamma_ev": 1.633, "failures": [], "structure_relaxed_by_dft": {"cubic_cell_side_angstrom": 14.6, "positions_angstrom": {"Sb": [[3.722, 8.386, 2.064], [3.703, 5.693, 11.347], [10.685, 13.245, 5.023], [6.217, 3.945, 2.876], [1.87, 11.55, 3.603], [2.396, 0.696, 13.662], [2.815, 1.931, 6.685], [7.679, 1.432, 0.17], [12.094, 3.297, 7.183], [11.589, 2.68, 0.113], [0.831, 14.316, 8.536], [8.405, 8.303, 13.22], [13.684, 6.822, 3.927], [5.023, 12.683, 0.289], [6.41, 6.968, 5.716], [8.434, 9.895, 6.797], [2.115, 11.51, 12.439], [6.616, 3.923, 12.379], [2.184, 4.947, 4.573], [7.394, 10.599, 1.59], [4.171, 12.411, 6.176], [11.448, 11.408, 12.275], [11.747, 7.275, 7.143], [6.284, 14.465, 3.279], [6.27, 8.368, 9.81], [9.523, 3.01, 4.552], [2.558, 9.339, 9.218], [11.827, 6.865, 12.491], [14.512, 0.455, 2.316], [7.874, 14.441, 7.218], [10.12, 8.691, 3.391], [10.283, 0.827, 10.14]], "Se": [[4.478, 11.328, 3.777], [1.403, 9.053, 2.978], [4.861, 0.227, 9.294], [8.357, 3.683, 1.359], [9.905, 10.948, 2.036], [1.097, 6.113, 7.597], [12.565, 8.626, 2.458], [11.334, 1.141, 4.463], [3.145, 13.156, 9.058], [7.487, 4.805, 10.054], [5.233, 9.59, 7.853], [6.679, 13.336, 9.293], [0.537, 7.729, 10.222], [4.39, 6.563, 3.722], [7.105, 9.227, 4.622], [3.076, 10.971, 0.19], [3.447, 4.65, 0.762], [5.293, 1.636, 1.063], [9.56, 5.974, 13.295], [7.358, 12.849, 5.245], [4.409, 13.896, 12.698], [2.355, 6.706, 0.525], [13.412, 6.036, 14.425], [12.321, 5.318, 8.819], [9.489, 3.224, 7.164], [14.323, 12.399, 9.932], [10.415, 13.402, 13.588], [10.807, 9.968, 5.617], [2.356, 4.396, 8.921], [0.673, 8.038, 12.557], [1.174, 1.328, 10.607], [13.264, 13.106, 5.464], [3.562, 0.104, 4.942], [7.061, 11.459, 13.741], [10.922, 9.16, 13.733], [12.506, 1.457, 9.038], [13.351, 11.591, 3.657], [4.348, 3.126, 11.489], [11.454, 5.839, 4.937], [14.544, 10.188, 13.176], [5.497, 5.824, 9.241], [7.581, 8.05, 1.053], [5.685, 6.206, 13.093], [10.085, 9.471, 9.554], [12.014, 3.663, 12.3], [2.35, 14.498, 1.53], [12.539, 9.324, 9.65], [0.751, 2.716, 5.416], [11.827, 14.532, 12.051], [8.513, 14.282, 1.921], [0.419, 3.413, 9.891], [14.13, 8.121, 6.163], [9.916, 3.118, 11.39], [13.995, 1.709, 0.089], [4.095, 8.742, 11.282], [11.954, 4.972, 1.323], [13.139, 12.912, 1.662], [13.424, 10.943, 8.2], [9.316, 11.329, 10.801], [0.588, 13.539, 12.86], [8.459, 7.378, 7.548], [2.211, 3.485, 2.415], [4.251, 3.943, 5.821], [3.048, 7.491, 7.463], [1.756, 11.391, 6.231], [7.005, 2.047, 4.705], [7.931, 5.603, 4.115], [10.13, 13.232, 7.601]]}}, "notes_on_the_results": {"why_null": "Values of youngs_modulus_gpa, bulk_modulus_gpa and shear_modulus_gpa that aren't known to be sound are left out."}, "run_times": ["melt and quench on a learned NEP in LAMMPS, and an anneal on PET-MAD-S 1.6, of which only 4 hot melts are used here, 6 runs (100 atoms): 782 to 1,170 s each on 4 vCPUs (AMD EPYC, Intel Xeon).", "r²SCAN+rVV10 dynamics in the DFT code, for one of a quench's four stages, 16 runs (100 atoms): 2,436 to 10,762 s each on 16 vCPUs (AMD EPYC, Intel Xeon).", "r²SCAN+rVV10 relaxation, 4 runs (100 atoms): 344 to 625 s each on 8 vCPUs (Intel Xeon).", "r²SCAN+rVV10 elastic constants in the DFT code, with the ions' moves proposed by the learned potential PET-MAD-S 1.6, 4 runs (100 atoms): 198 to 480 s each on 16 vCPUs (AMD EPYC, Intel Xeon).", "r²SCAN optical spectrum and HSE06 levels in the DFT code, 4 runs (100 atoms): 107 to 458 s each on 16 vCPUs (AMD EPYC, Intel Xeon).", "r²SCAN response to a field in the DFT code, 4 runs (100 atoms): 529 to 1,059 s each on 16 vCPUs (Intel Xeon).", "r²SCAN+rVV10 force constants in the DFT code, along moves proposed by the learned potential PET-MAD-S 1.6, 4 runs (100 atoms): 186 to 278 s each on 16 vCPUs (AMD EPYC, Intel Xeon)."]}